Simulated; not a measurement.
{"formula": "Ga2TiO5", "space_group": "Cmcm", "property": "surface energy and band edges", "of": {"face": "(0 0 1)", "termination": "Ga, with O at 0.17 Å beneath it as cut"}, "method": {"name": "r²SCAN on a slab, with HSE06 for the band edges that are marked so", "program": "dft", "known_error": "In our tests on ten faces, ionisation energies were on average 0.4 eV off in HSE06 and 0.8 in r²SCAN, and up to 1.1 and 1.7 too low (MgO), and seven faces' affinities 0.3 and 0.4 eV off on average, and up to 0.9 and 1.2; the surface energy is untested."}, "notes": ["The cut breaks 22.5 Ga–O (1.98 to 2.13 Å) bonds per nm², for the two new faces together.", "The slab is bare and stoichiometric. A learned potential (PET-OMat) chose its cut and starting positions, from which r²SCAN relaxed it, with its middle held. A reconstruction may have been missed.", "The remaining notes are on the crystal's structure and ground state.", "In a wide-gap oxide of Ti, V, Nb, Ta, Mo or W, the gap in r²SCAN is typically 0 to 15% below the measured edge of absorption, by our tests."], "structure": {"cell": {"a": 3.618, "b": 9.808, "c": 9.999}, "sites": [["Ga", "8f", 0, 0.1375, 0.0577], ["Ti", "4c", 0, 0.8217, 0.25], ["O", "4c", 0, 0.2507, 0.25], ["O", "8f", 0, 0.0459, 0.6186], ["O", "8f", 0, 0.3076, 0.5751]], "relaxed_in": "r²SCAN", "starting_structure": "a calculated one from the Materials Project", "slab": {"atoms": 48, "thickness_A": 30.0, "surface_cell": {"a": 3.62, "b": 5.23, "gamma": 69.8}}}, "values": {"surface_energy_J_per_m2": 1.09, "ionisation_energy_eV": 6.81, "electron_affinity_eV": 3.42, "ionisation_energy_hse06_eV": 7.48, "electron_affinity_hse06_eV": 2.85, "gap_at_face_eV": 3.39, "tensile_surface_stress_averaged_over_directions_N_per_m": 0.3, "outer_atoms_move_out_from_slab_middle_A": {"Ga": -0.42}}, "ground_state": {"method": "r²SCAN", "program": "dft", "energy_above_hull_meV_per_atom": 43, "magnetic_order": "none"}, "run_times": {"this_property": ["The learned potential PET-OMat, first guess at the structure, which DFT may not use (16 atoms): 12 s on 4 vCPUs (Intel Xeon).", "The learned potential PET-OMat, screening and relaxations of candidate slabs, 4 runs: from 90 s (at most 128 atoms, 1 face) to 8.5 min (at most 128 atoms, 14 faces) on 16 vCPUs, summing to 16 min.", "r²SCAN relaxation in a fixed cell (48 atoms, 10 k-points, cell with vacuum, 6 steps): 50 s on 4 vCPUs (AMD EPYC 9R45).", "r²SCAN single point, 3 runs: from 5 s (16 atoms, 108 k-points) to 40 s (48 atoms, 12 k-points, cell with vacuum) on 4 vCPUs (Intel Xeon 6975P-C), summing to 54 s.", "r²SCAN relaxation in a fixed cell, 4 runs (cell with vacuum): from 20 s (48 atoms, 25 k-points, 5 steps) to 65 s (144 atoms, 4 k-points, 8 steps) on 16 vCPUs (AMD EPYC), summing to 2.9 min.", "r²SCAN relaxation in a fixed cell (32 atoms, 25 k-points, cell with vacuum, 7 steps): 30 s on 4 vCPUs (Intel Xeon 6975P-C).", "r²SCAN single point, 6 runs: from 7 s (16 atoms, 126 k-points) to 37 s (144 atoms, 9 k-points, cell with vacuum) on 16 vCPUs (AMD EPYC), summing to 2.5 min.", "r²SCAN single point, 3 runs (cell with vacuum): from 21 s (32 atoms, 16 k-points) to 30 s (32 atoms, 36 k-points) on 4 vCPUs, summing to 81 s.", "r²SCAN single point with band energies, 3 runs (cell with vacuum): from 31 s (48 atoms, 36 k-points, bands at 43 k-points) to 82 s (144 atoms, 9 k-points, bands at 12 k-points) on 16 vCPUs (AMD EPYC), summing to 3.0 min.", "r²SCAN single point with band energies, 2 runs (16 atoms, bands at 1 k-point): 7 s (30 k-points) and 10 s (81 k-points) on 4 vCPUs (AMD EPYC).", "HSE06 single point with band energies (16 atoms, 30 k-points, bands at 4 k-points): 10 s on 16 vCPUs (AMD EPYC).", "HSE06 single point, 3 runs (cell with vacuum): from 42 s (32 atoms, 16 k-points) to 2.7 min (96 atoms, 4 k-points) on 16 vCPUs (AMD EPYC), summing to 4.2 min.", "Together these used 8.1 vCPU-hours.", "These runs were for 3 cuts of its faces together."]}}